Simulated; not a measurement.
{"formula": "Ca4BiPO", "space_group": "I4mm", "property": "relaxed structure and formation energy", "method": {"name": "r²SCAN", "program": "our DFT code", "known_error": "On compounds other than oxides and halides in our tests, it missed measured formation enthalpies by 0.06 eV per atom and volumes by 1.6% on average. Its competing phases and elements may have used any of our builds. Put on one zero, their energies agreed within 0.13 meV per atom in nine of ten, but about one magnetic run in fifty ended in another state."}, "notes": ["A learned potential took the relaxation's first steps, and DFT finished it. No distortion of lower symmetry was looked for, except any that an order of spins or orbitals brings, so the crystal may be unstable against one.", "The values with spin–orbit coupling rest on a further run, with no atom moved. All the others leave it out. In our tests on six compounds, our DFT code and VASP differed by 0.01 eV per atom on average in the coupling's effect on the formation energy.", "The hull is built from a list of measured and predicted phases of these elements, in the same method. Most of those were relaxed by a learned potential and then loosely by DFT, which in a few left the potential's cell as it was.", "Without spin–orbit coupling, which lowers free atoms of Tl, Pb, Bi and Po, the cohesive energy is too high.", "A label such as Ca1 counts that element's sites, in the structure's order.", "The formation energy is relative to fcc Ca, rhombohedral Bi, black P (measured enthalpies usually start from red P or else from white P, which lies higher) and O₂ molecules.", "Our list of phases has no other structure of this formula, so none was compared.", "Without spin–orbit coupling, the gap in r²SCAN of a compound of Pb, Bi or Po can be far wider than the real one, as it is in PbTe and Bi₂Te₃.", "With spin–orbit coupling a gap in r²SCAN is usually too narrow, so it needn't be nearer the real one than the gap without."], "structure": {"cell": {"a": 4.585, "c": 16.238}, "sites": [["Ca", "2a", 0, 0, 0], ["Ca", "2a", 0, 0, 0.3528], ["Ca", "4b", 0, 0.5, 0.1549], ["Bi", "2a", 0, 0, 0.8031], ["P", "2a", 0, 0, 0.5308], ["O", "2a", 0, 0, 0.1409]], "relaxed_in": "r²SCAN", "before_relaxation": {"source": "a calculated one from the Open Quantum Materials Database", "space_group": "I4mm", "cell": {"a": 4.599, "c": 16.183}, "sites": [["Ca", "2a", 0, 0, 0], ["Ca", "2a", 0, 0, 0.3522], ["Ca", "4b", 0, 0.5, 0.1555], ["Bi", "2a", 0, 0, 0.804], ["P", "2a", 0, 0, 0.5309], ["O", "2a", 0, 0, 0.143]]}}, "values": {"formation_energy_eV_per_atom": -1.813, "energy_above_hull_meV_per_atom": 7, "cohesive_energy_eV_per_atom": 4.22, "band_gap_eV": 1.44, "gap_is_direct": false, "least_direct_gap_eV": 1.58, "density_g_per_cm3": 4.05, "volume_Å3_per_atom": 24.39, "magnetic_order": "none", "formation_energy_with_spin_orbit_eV_per_atom": -1.801, "band_gap_with_spin_orbit_eV": 1.01, "least_direct_gap_with_spin_orbit_eV": 1.13, "dimensions_of_bonding": 3, "is_polar": true, "nearest_neighbours_Å": {"Ca–O": 2.29, "Ca–P": 2.89, "Ca–Bi": 3.2}, "neighbours": {"Ca1": "1 O at 2.29 Å, 1 Bi at 3.20 Å and 4 P at 3.28 Å", "Ca2": "1 P at 2.89 Å and 4 Bi at 3.34 Å", "Ca3": "2 O at 2.30 Å (169° apart), 2 P at 3.05 Å, 4 Ca at 3.24 Å and 2 Bi at 3.32 Å", "Bi": "9 Ca (1 at 3.20, 4 at 3.32 and 4 at 3.34 Å)", "P": "9 Ca (1 at 2.89, 4 at 3.05 and 4 at 3.28 Å)", "O": "5 Ca (1 at 2.29 and 4 at 2.30 Å) [OCa₅ square pyramid]"}, "lowest_mixture_of_other_formulas": [{"formula": "Ca4Bi2O", "space_group": "I4/mmm", "share_of_atoms": 0.5, "formation_energy_eV_per_atom": -1.733, "structure_is_from": "the Materials Project"}, {"formula": "Ca4P2O", "space_group": "I4/mmm", "share_of_atoms": 0.5, "formation_energy_eV_per_atom": -1.907, "structure_is_from": "the Materials Project"}], "energy_above_that_mixture_meV_per_atom": 7}, "notes_on_the_results": {"notes": ["Through its 4 P and 1 O, Ca1 shares faces with 4 Ca, edges with 4 Ca, and corners with 16 Ca (Ca–P–Ca 81 to 162°). Through its 1 P, Ca2 shares corners with 8 Ca (Ca–P–Ca 81 to 131°). Through its 2 P and 2 O, Ca3 shares faces with 2 Ca, edges with 4 Ca, and corners with 10 Ca (Ca–P/O–Ca 97 to 169°). That count leaves out Bi.", "No moments survive from a start with parallel spins.", "The band gap is indirect, from Γ to the zone-boundary point k = (0, 0, 1). The least direct gap lies at the zone-boundary point k = (0, 0, 1). Here k is in the reciprocal axes of the conventional cell."]}, "run_times": {"relaxation_and_ground_state": ["The learned potential PET-MAD, first guess at the structure, which DFT may not use (7 atoms): 11 s on 4 vCPUs (AMD EPYC).", "Our DFT code, r²SCAN single point, 3 runs (7 atoms): from 8 s (36 k-points) to 11 s (243 k-points) on 4 vCPUs (AMD EPYC), summing to 30 s.", "Our DFT code, r²SCAN relaxation (7 atoms, 75 k-points, 5 steps): 11 s on 4 vCPUs (AMD EPYC).", "Our DFT code, r²SCAN single point with band energies, 4 runs (7 atoms, 75 k-points): from 7 s (bands at 8 k-points) to 16 s (bands at 55 k-points) on 4 vCPUs (AMD EPYC), summing to 40 s.", "Our DFT code, r²SCAN+SOC single point with band energies (7 atoms, 36 k-points, bands at 9 k-points): 16 s on 4 vCPUs (AMD EPYC).", "Our DFT code, r²SCAN+SOC single point with band energies (7 atoms, 36 k-points, with a search for the band edges over many further k-points): 8 s on 16 vCPUs (AMD EPYC).", "Together these used 9.3 vCPU-minutes."]}}